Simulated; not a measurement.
{"formula": "Ce2CuSbS5", "space_group": "Ima2", "property": "orbital make-up of the electronic states", "method": {"name": "r²SCAN, with Löwdin's projections of the states", "program": "our DFT code", "known_error": "In our tests on 61 crystals, our DFT code and VASP agreed within 0.05 eV on a centre and 1 point on a share nine times in ten, but another choice of orbitals often changes a share by 10 to 60% of itself, and typically moves a centre by 0.1 eV, or by 0.3 for an early metal's d and 0.7 for a metal's p."}, "notes": ["Our DFT code projects the states on free atoms' orbitals, made orthogonal by Löwdin's method, and our own script averages over energy, so counts and shares are approximate.", "A shell's centre is the mean energy of the middle 80% of its filled states, over all its element's atoms, and its marks are the means around their 10% and 90% points. Its count includes its share of the bonds, so a formally empty shell has one too.", "Energies are from the valence-band top, and states are counted down to −12 eV, or −17 for Ce 5d, Sb 5s, Sb 5p and S 3p. A shell may have gaps between its marks, so its centre is a mean and needn't be a level. Weight in a distant band can pull a mark far out, and the centre too.", "The shares of the highest filled and the lowest empty state are means over any states that are degenerate with them. Those within 0.3 eV can differ, since a flatter band nearby can outweigh that state.", "The rest of the states lies in shells that aren't named, such as most elements' outer s, or in no orbital, as between the atoms. Most metals' empty p shells aren't projected on, so their neighbours' counts and shares take in part of that weight.", "The d shell of Ce is wide enough to take in part of the neighbours' states, so its weight in the filled states can be too high.", "These states are calculated without spin–orbit coupling, which would split Ce 4f and Sb 5p.", "The remaining notes are on the crystal's structure and ground state.", "r²SCAN leaves the 4f electron of trivalent Ce at the Fermi level, which can make an insulator a metal. A partly filled 4f shell has several states in r²SCAN, and a calculation can end in one that is up to 0.1 eV per atom above the lowest.", "Beside the open 4f shell of trivalent Ce, Eu or Yb, the gap in r²SCAN usually opens at the 4f levels, and was 4 to 8 times too narrow in our tests on five oxides.", "r²SCAN can choose the wrong magnetic order, or give one to a crystal that really has none."], "caution": "The crystal's structure or ground state is in some doubt; see the notes after the results.", "structure": {"cell": {"a": 13.255, "b": 7.535, "c": 7.65}, "sites": [["Ce", "4a", 0, 0, 0], ["Ce", "4b", 0.25, 0.139, 0.3849], ["Cu", "4a", 0, 0, 0.5339], ["Sb", "4b", 0.25, 0.6759, 0.2178], ["S", "4b", 0.25, 0.5094, 0.498], ["S", "8c", 0.1052, 0.1828, 0.6703], ["S", "8c", 0.1015, 0.6572, 0.8304]], "relaxed_in": "r²SCAN", "starting_structure": "a measured one from the Crystallography Open Database"}, "values": {"filled_shells": {"Ce 5d": {"electrons_per_atom": 1.7, "centre_eV": null, "lower_mark_eV": null, "upper_mark_eV": -1.8}, "Ce 4f": {"electrons_per_atom": 1.2, "centre_eV": -0.55, "lower_mark_eV": -2.4, "upper_mark_eV": 0.0}, "Cu 3d": {"electrons_per_atom": 9.7, "centre_eV": -2.64, "lower_mark_eV": -4.4, "upper_mark_eV": -1.4}, "Sb 5s": {"electrons_per_atom": 1.7, "centre_eV": -9.43, "lower_mark_eV": -14.8, "upper_mark_eV": -2.8}, "Sb 5p": {"electrons_per_atom": 2.4, "centre_eV": null, "lower_mark_eV": null, "upper_mark_eV": -2.0}, "S 3p": {"electrons_per_atom": 4.7, "centre_eV": -3.62, "lower_mark_eV": -5.8, "upper_mark_eV": -1.6}}, "shares_within_0.3_eV_of_the_valence_band_top_percent": {"Ce 4f": 96, "S 3p": 2, "Ce 5d": 1, "the rest": 1}, "shares_within_0.3_eV_of_the_conduction_band_bottom_percent": {"Ce 4f": 95, "S 3p": 2, "Ce 5d": 1, "Sb 5p": 1, "the rest": 1}, "shares_of_the_highest_filled_state_percent": {"Ce 4f": 96, "S 3p": 2, "Ce 5d": 1}, "shares_of_the_lowest_empty_state_percent": {"Ce 4f": 93, "Sb 5p": 2, "Ce 5d": 2, "S 3p": 1, "the rest": 1}}, "ground_state": {"method": "r²SCAN", "program": "our DFT code", "energy_above_hull_meV_per_atom": 29, "magnetic_order": "antiferromagnetic"}, "notes_on_the_results": {"notes": ["Part of Ce 5d lies far down, among the s bands, which pull its lower mark down to −13.0 eV, and can pull its centre too, which comes out at −4.66 eV, so neither is given as a value.", "Part of Sb 5p lies far down, among the s bands, which pull its lower mark down to −13.2 eV, and can pull its centre too, which comes out at −5.69 eV, so neither is given as a value.", "The remaining notes are on the crystal's structure and ground state.", "The ground state's band edges weren't searched for again with spin–orbit coupling, so its gap with that may be too wide."]}, "run_times": {"this_property": ["Our DFT code, r²SCAN single point with density of states, with its SCF unconverged (36 atoms, 5×5×5 k-mesh, 9×9×9 k-mesh for the density of states, spin-polarised): 35 min on 16 vCPUs (AMD EPYC).", "Our DFT code, r²SCAN single point with density of states (36 atoms, 5×5×5 k-mesh, 9×9×9 k-mesh for the density of states, spin-polarised): 46 min on 32 vCPUs (Intel Xeon).", "Together these used 34 vCPU-hours."]}}